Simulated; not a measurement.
{"material": "amorphous SiO₂/largely crystalline HfO₂ with an oxide layer of 50% La and 50% Tm", "family": "dipole layers between amorphous silica and largely crystalline hafnia", "design": {"dopant": "La", "codopant": "Tm", "share": 50}, "added_cations_1e14_per_cm2": {"La": 3.63, "Tm": 3.63}, "method": "Learned potentials made this structure. NEP89 quenched the two films, and PET-MAD relaxed them, and then, with every mass set to 25 u, melted the middle of the stack at 5000 K, held it at 3200 K for 4.5 ps, cooled it to 1400 K in 9 ps and then to 100 K, and relaxed it. r²SCAN in our DFT code at 500 eV (PAW, Γ point, dipole correction) then relaxed it for up to 12 steps, towards 0.12 eV/Å. Atoms tagged 0 stayed where the potentials put them, and those tagged 2 moved as one body. The undoped stacks' and crystalline oxides' values were calculated beforehand in our DFT code, with the same PAW files. A threshold shift is the vacuum step of a blank, which is the same stack with a layer of HfO₂, less this stack's. The learned potential is poor for open 4f shells, so it melted Lu in place of Tm, and only the DFT relaxation tells the two apart. There Tm is trivalent, with its 4f electrons held in the core, so their levels are left out of the gap.", "check_against_measurements": "This method missed its check: for six elements, differences between mean shifts were 0.32 V off, where 0.25 was allowed and predicting no change gives 0.44. That supports a large change's direction, and not its size. The other quantities are unchecked. No measured shift was compared for Tm.", "limits": "There is no silicon channel, gate metal or fixed charge, and the layer was put at the interface by hand. The potentials have no explicit long-range electrostatics. PET-MAD's energies favour large dipoles more than r²SCAN's do, so it probably exaggerates differences between layers. The slab's free faces can set its gap. The melt's height is fixed by an assumed volume for each oxide, which the added thickness mostly repeats.", "note": "This is one small glass. Its step scatters from glass to glass by 0.6 to 1.2 V, depending on the layer, so only the mean of many is a prediction. A state's shares are as our DFT code divides it among the atoms, and another division would give other shares.", "caution": "Some of these results are doubtful; see the notes after them.", "zero_of_the_shifts": "The blank only adds HfO₂ to HfO₂, which should shift nothing, yet its vacuum step lies 0.26 ± 0.05 V from that of the stack with no layer, for an unknown cause. So the zero of these shifts is unsure by about that much, and those from the blank were mostly more negative than the measured ones.", "threshold_shift_of_all_cells_V": {"mean": -0.441, "standard_error": 0.075, "cells": 128, "mean_from_the_stack_with_no_layer": -0.177}, "r2SCAN": {"vacuum_step_hafnia_less_silica_eV": -2.604, "slab_gap_eV": 3.45, "highest_filled_state_shares": {"O": 0.93, "Si": 0.03, "Hf": 0.0, "La": 0.04, "Tm": 0.0}, "lowest_empty_state_shares": {"O": 0.4, "Si": 0.0, "Hf": 0.6, "La": 0.0, "Tm": 0.0}, "threshold_shift_V": 0.708, "largest_force_left_eV_per_angstrom": 0.116, "dopants": {"La": {"effective_coordination_number": 5.2, "oxygen_bond_angstrom": 2.422, "share_of_its_oxygens_on_Si": 0.75, "share_of_its_oxygens_on_Hf": 0.35}, "Tm": {"effective_coordination_number": 5.14, "oxygen_bond_angstrom": 2.22, "share_of_its_oxygens_on_Si": 0.7, "share_of_its_oxygens_on_Hf": 0.3}}, "Si_O_Si_bridges": 36, "oxygens_on_one_Si": 25, "O_O_bonds": 0}, "structure_from_the_learned_potentials": {"cell_angstrom": [10.5, 10.5, 29.0], "elements": "O O O O Si Si O Si Si Si Si O O Si O O O O Si O O O Si O O O Si Si O Si Si Si Si O O O O Si O O O Si O Si O O O O Si O O O O O O Si Si O Si O O O O O Si O O O O Si O O Hf O O O O O O O O O O O O O O Hf O Hf O Hf O O Hf O O O O O Hf Hf O Hf O O O O O Hf O Hf Hf Hf O Hf O Hf O Hf O O O O O O Hf Hf Hf O Hf O O O Hf Hf Hf O O O O Hf Hf O O La O Tm O O O O O O La Tm Tm Tm O O O O La La", "tags": "11100110101111110100100100100100010101110111101110000011010011101010010111211112112221122211221212112121222222211222121212121112221211212112111211111111111111111111", "positions_angstrom": [[1.692, 3.535, 10.701], [7.234, 7.966, 13.289], [0.424, 7.09, 15.09], [1.158, 9.436, 7.103], [10.282, 9.322, 7.91], [4.357, 5.276, 13.686], [1.135, 9.448, 16.645], [3.871, 9.848, 6.418], [2.421, 1.408, 14.467], [7.702, 5.45, 6.369], [3.95, 0.146, 9.323], [3.568, 7.537, 10.233], [2.158, 10.323, 14.201], [2.722, 6.862, 11.461], [8.303, 8.587, 10.911], [3.45, 4.389, 14.706], [6.388, 6.367, 6.17], [10.108, 2.402, 11.72], [8.786, 3.986, 8.762], [4.925, 8.612, 6.248], [10.234, 4.584, 9.217], [4.45, 1.598, 8.739], [5.206, 7.167, 6.931], [2.014, 1.93, 12.894], [5.641, 7.363, 8.496], [8.546, 9.056, 5.33], [7.467, 7.487, 11.779], [4.771, 2.083, 7.226], [7.656, 3.997, 5.635], [1.263, 4.817, 9.778], [1.164, 9.407, 5.492], [3.706, 4.853, 7.826], [9.131, 0.048, 5.733], [4.787, 4.782, 9.041], [3.899, 6.18, 6.89], [8.095, 3.322, 10.062], [9.299, 10.493, 7.362], [1.039, 3.078, 12.122], [10.361, 9.465, 9.507], [3.67, 5.762, 12.26], [9.624, 7.906, 7.449], [8.6, 2.162, 11.185], [8.762, 2.698, 15.35], [5.156, 0.668, 15.798], [5.171, 9.667, 9.864], [0.422, 7.996, 5.083], [2.85, 0.273, 10.449], [5.951, 7.41, 11.062], [5.075, 8.048, 9.866], [3.931, 3.467, 6.994], [6.352, 2.299, 7.094], [4.395, 0.877, 6.183], [0.125, 0.099, 5.026], [2.744, 9.601, 5.233], [7.896, 5.963, 11.54], [7.409, 9.615, 19.029], [9.46, 7.758, 5.813], [8.673, 9.104, 15.689], [7.792, 2.586, 6.44], [8.871, 6.288, 5.593], [1.455, 6.133, 10.735], [7.478, 2.431, 12.276], [5.569, 4.307, 13.192], [8.246, 1.367, 5.45], [9.352, 9.799, 10.782], [8.867, 2.793, 7.651], [6.735, 4.136, 15.837], [2.251, 5.004, 8.525], [7.91, 5.144, 7.975], [8.297, 3.977, 16.272], [3.472, 9.816, 8.005], [2.333, 8.006, 12.54], [1.87, 2.59, 18.696], [8.395, 8.26, 18.414], [1.446, 9.523, 23.971], [4.812, 6.611, 18.014], [2.621, 7.909, 18.586], [0.398, 2.588, 20.141], [5.691, 6.135, 20.322], [6.688, 6.024, 23.974], [6.24, 0.331, 19.287], [1.391, 2.072, 15.528], [1.76, 7.772, 22.154], [9.504, 9.527, 23.922], [9.5, 6.032, 23.929], [6.159, 8.464, 19.164], [3.072, 2.52, 20.329], [5.541, 0.775, 23.543], [4.291, 4.282, 21.961], [8.133, 6.028, 22.452], [5.571, 2.605, 20.021], [4.317, 7.666, 19.787], [4.29, 0.775, 21.956], [7.016, 4.277, 22.158], [6.835, 6.546, 18.535], [7.015, 0.776, 22.158], [0.125, 7.093, 17.975], [4.246, 6.035, 23.919], [8.388, 5.977, 19.948], [0.688, 4.208, 18.157], [5.545, 4.276, 23.546], [4.402, 0.889, 19.899], [7.015, 7.776, 22.161], [4.67, 4.454, 19.85], [1.764, 0.775, 22.154], [9.543, 0.776, 21.968], [9.502, 2.526, 23.923], [6.689, 9.526, 23.974], [1.761, 4.278, 22.149], [2.878, 9.524, 22.438], [4.248, 9.527, 23.911], [9.726, 0.837, 19.838], [1.833, 9.753, 18.425], [0.298, 0.774, 23.549], [9.542, 4.278, 21.969], [5.54, 7.776, 23.547], [7.244, 6.93, 16.568], [0.299, 4.275, 23.55], [6.447, 0.635, 14.8], [0.296, 7.773, 23.552], [8.347, 9.641, 20.398], [1.445, 6.021, 23.972], [0.511, 1.042, 18.204], [1.445, 2.528, 23.965], [3.12, 5.954, 20.238], [6.15, 4.409, 18.379], [6.894, 2.326, 18.531], [2.881, 6.026, 22.441], [8.131, 9.526, 22.45], [4.248, 2.527, 23.91], [9.732, 4.246, 19.718], [6.689, 2.526, 23.97], [5.651, 1.638, 17.061], [0.364, 9.475, 19.807], [8.133, 2.526, 22.449], [9.826, 7.629, 19.81], [2.88, 2.528, 22.436], [3.311, 4.13, 18.26], [8.347, 2.463, 20.202], [9.543, 7.773, 21.968], [0.422, 5.902, 20.119], [1.892, 5.955, 18.477], [9.424, 7.35, 16.335], [4.29, 7.774, 21.958], [0.824, 4.288, 13.115], [6.101, 4.75, 10.866], [8.554, 0.706, 10.486], [4.637, 5.089, 16.513], [3.434, 9.584, 20.262], [10.284, 9.983, 12.06], [9.244, 5.262, 16.052], [8.539, 3.529, 17.878], [3.978, 1.542, 14.989], [3.092, 0.887, 18.324], [2.514, 8.095, 15.154], [1.814, 10.055, 12.073], [6.601, 8.496, 15.134], [6.766, 2.674, 14.17], [8.358, 0.422, 18.239], [4.772, 9.6, 16.018], [2.5, 6.028, 16.578], [4.75, 6.549, 14.687], [9.91, 0.54, 16.021], [1.016, 4.617, 15.254]]}, "structure_after_r2SCAN": {"cell_angstrom": [10.5, 10.5, 29.0], "elements": "O O O O Si Si O Si Si Si Si O O Si O O O O Si O O O Si O O O Si Si O Si Si Si Si O O O O Si O O O Si O Si O O O O Si O O O O O O Si Si O Si O O O O O Si O O O O Si O O Hf O O O O O O O O O O O O O O Hf O Hf O Hf O O Hf O O O O O Hf Hf O Hf O O O O O Hf O Hf Hf Hf O Hf O Hf O Hf O O O O O O Hf Hf Hf O Hf O O O Hf Hf Hf O O O O Hf Hf O O La O Tm O O O O O O La Tm Tm Tm O O O O La La", "tags": "11100110101111110100100100100100010101110111101110000011010011101010010111211112112221122211221212112121222222211222121212121112221211212112111211111111111111111111", "positions_angstrom": [[1.633, 3.566, 10.645], [7.169, 7.858, 13.236], [-0.011, 7.066, 14.821], [1.158, 9.436, 7.103], [10.282, 9.322, 7.91], [4.076, 5.29, 13.501], [0.643, 9.446, 16.413], [3.871, 9.848, 6.418], [2.072, 1.428, 14.33], [7.702, 5.45, 6.369], [3.943, 0.15, 9.316], [3.472, 7.606, 10.109], [1.778, 10.35, 14.066], [2.586, 6.95, 11.304], [8.142, 8.506, 10.778], [3.087, 4.458, 14.484], [6.388, 6.367, 6.17], [9.998, 2.273, 11.487], [8.786, 3.986, 8.762], [4.925, 8.612, 6.248], [10.205, 4.59, 9.201], [4.45, 1.598, 8.739], [5.206, 7.167, 6.931], [1.771, 1.963, 12.772], [5.641, 7.363, 8.496], [8.546, 9.056, 5.33], [7.368, 7.412, 11.708], [4.771, 2.083, 7.226], [7.656, 3.997, 5.635], [1.22, 4.852, 9.728], [1.164, 9.407, 5.492], [3.706, 4.853, 7.826], [9.131, 0.048, 5.733], [4.786, 4.791, 9.017], [3.899, 6.18, 6.89], [8.018, 3.301, 10.012], [9.299, 10.493, 7.362], [0.828, 3.079, 11.96], [10.313, 9.479, 9.534], [3.481, 5.812, 12.076], [9.624, 7.906, 7.449], [8.44, 2.087, 11.082], [8.295, 2.619, 15.217], [4.743, 0.592, 15.599], [5.15, 9.669, 9.886], [0.422, 7.996, 5.083], [2.824, 0.306, 10.42], [5.819, 7.36, 11.067], [5.023, 8.049, 9.836], [3.931, 3.467, 6.994], [6.352, 2.299, 7.094], [4.395, 0.877, 6.183], [0.125, 0.099, 5.026], [2.744, 9.601, 5.233], [7.83, 5.906, 11.468], [6.845, 9.678, 18.797], [9.46, 7.758, 5.813], [8.186, 9.058, 15.545], [7.792, 2.586, 6.44], [8.871, 6.288, 5.593], [1.311, 6.212, 10.623], [7.358, 2.371, 12.225], [5.275, 4.275, 13.065], [8.246, 1.367, 5.45], [9.16, 9.746, 10.72], [8.867, 2.793, 7.651], [6.269, 4.051, 15.666], [2.251, 5.004, 8.525], [7.91, 5.144, 7.975], [7.838, 3.95, 16.065], [3.472, 9.816, 8.005], [2.162, 8.09, 12.382], [1.323, 2.622, 18.398], [7.807, 8.293, 18.242], [0.868, 9.572, 23.715], [4.285, 6.669, 17.799], [2.061, 7.946, 18.337], [-0.16, 2.631, 19.856], [5.131, 6.191, 20.101], [6.11, 6.074, 23.718], [5.694, 0.401, 19.088], [1.059, 2.114, 15.394], [1.182, 7.821, 21.899], [8.925, 9.577, 23.666], [8.922, 6.081, 23.673], [5.583, 8.541, 18.945], [2.485, 2.546, 20.071], [4.962, 0.824, 23.287], [3.712, 4.331, 21.705], [7.554, 6.077, 22.196], [4.994, 2.658, 19.774], [3.756, 7.723, 19.533], [3.712, 0.824, 21.7], [6.438, 4.326, 21.902], [6.32, 6.619, 18.346], [6.437, 0.825, 21.902], [-0.448, 7.091, 17.706], [3.668, 6.084, 23.664], [7.84, 6.017, 19.747], [0.165, 4.263, 17.893], [4.966, 4.325, 23.29], [3.842, 0.943, 19.643], [6.436, 7.826, 21.905], [4.121, 4.512, 19.612], [1.185, 0.824, 21.898], [8.964, 0.825, 21.712], [8.924, 2.575, 23.667], [6.111, 9.576, 23.718], [1.183, 4.328, 21.893], [2.3, 9.573, 22.182], [3.669, 9.576, 23.655], [9.163, 0.874, 19.573], [1.288, 9.805, 18.193], [-0.28, 0.823, 23.293], [8.964, 4.328, 21.713], [4.962, 7.825, 23.291], [6.747, 6.856, 16.381], [-0.28, 4.324, 23.294], [6.041, 0.464, 14.611], [-0.282, 7.822, 23.297], [7.774, 9.723, 20.167], [0.866, 6.07, 23.716], [-0.034, 1.054, 17.954], [0.867, 2.577, 23.71], [2.557, 5.998, 19.989], [5.613, 4.459, 18.164], [6.362, 2.398, 18.314], [2.303, 6.075, 22.185], [7.552, 9.576, 22.194], [3.67, 2.576, 23.654], [9.205, 4.294, 19.465], [6.111, 2.575, 23.714], [5.222, 1.592, 16.824], [-0.203, 9.508, 19.555], [7.554, 2.575, 22.193], [9.28, 7.67, 19.556], [2.301, 2.577, 22.18], [2.789, 4.166, 18.014], [7.78, 2.499, 19.968], [8.965, 7.822, 21.712], [-0.119, 5.955, 19.873], [1.366, 5.993, 18.213], [8.962, 7.275, 16.007], [3.712, 7.824, 21.702], [0.428, 4.284, 12.895], [6.044, 4.684, 10.815], [8.336, 0.63, 10.395], [4.215, 5.116, 16.324], [2.853, 9.642, 20.008], [9.986, 9.926, 12.074], [8.786, 5.204, 15.736], [8.038, 3.609, 17.692], [3.655, 1.54, 14.758], [2.567, 0.927, 18.049], [2.087, 8.102, 14.961], [1.544, 10.127, 11.892], [6.118, 8.398, 14.904], [6.325, 2.562, 14.005], [7.806, 0.452, 17.997], [4.271, 9.557, 15.835], [2.034, 6.061, 16.338], [4.469, 6.576, 14.496], [9.408, 0.463, 15.718], [0.598, 4.614, 15.023]]}, "notes_on_the_results": {"known_limit": "Where our DFT code holds a lanthanide's 4f shell in the core, it uses pslibrary's PAW files with an added f projector. That projector was set by agreement with VASP, so a repeat in VASP isn't wholly independent. "}, "run_times": ["melt and quench of 2 cells with the learned potential PET-MAD, 64 runs (164 atoms): 2,121 to 5,505 s each on 4 vCPUs (AMD EPYC, Intel Xeon).", "r²SCAN relaxation in our DFT code, 128 runs (164 atoms): 119 to 1,366 s each on 16 vCPUs (AMD EPYC, Intel Xeon).", "HSE06 single point in our DFT code, 4 runs (164 atoms): 464 to 1,400 s each on 16 vCPUs (AMD EPYC, Intel Xeon)."]}